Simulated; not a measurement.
{"formula": "C11H10N2O6", "space_group": "P-1", "property": "band gap", "method": {"name": "HSE06, without phonons or spin–orbit coupling, but for the values that name the coupling", "program": "dft", "known_error": ""}, "notes": ["Coordinates of k are in the reciprocal axes of the conventional cell."], "values": {"band_gap_eV": 3.36, "gap_type": "indirect, but nearly direct", "valence_top_at": "zone-boundary point k = (0, 0, 0.5)", "conduction_bottom_at": "zone-boundary point k = (0.5, −0.5, 0)", "least_direct_gap_eV": 3.38, "least_direct_gap_at": "zone-boundary point k = (0, 0, 0.5)", "band_gap_with_spin_orbit_eV": 3.36}, "structure": {"cell": {"a": 7.46, "b": 7.418, "c": 10.007, "alpha": 99.45, "beta": 103.43, "gamma": 94.75}, "sites": [["C", "2i", -0.0015, 0.4199, 0.2326], ["C", "2i", 0.0186, 0.3133, 0.5995], ["C", "2i", 0.0284, 0.094, 0.2133], ["C", "2i", 0.0821, 0.5491, 0.3556], ["C", "2i", 0.1347, 0.9395, 0.1704], ["C", "2i", 0.1759, 0.5667, 0.8479], ["C", "2i", 0.1955, 0.3078, 0.6809], ["C", "2i", 0.2467, 0.3007, 0.1391], ["C", "2i", 0.2755, 0.4274, 0.8061], ["C", "2i", 0.3372, 0.1338, 0.0942], ["C", "2i", 0.3484, 0.6704, 0.5399], ["H", "2i", 0.0361, 0.7863, 0.4963], ["H", "2i", 0.0389, 0.8121, 0.1351], ["H", "2i", 0.2341, 0.6681, 0.9426], ["H", "2i", 0.2415, 0.9247, 0.2627], ["H", "2i", 0.2715, 0.6858, 0.6206], ["H", "2i", 0.3666, 0.801, 0.5048], ["H", "2i", 0.4141, 0.4178, 0.8646], ["H", "2i", 0.3824, 0.1528, 0.0006], ["H", "2i", 0.4603, 0.1267, 0.178], ["H", "2i", 0.4827, 0.6265, 0.5801], ["O", "2i", 0.1003, 0.926, 0.7336], ["O", "2i", 0.2142, 0.9684, 0.059], ["O", "2i", 0.2539, 0.5274, 0.4238], ["O", "2i", 0.2548, 0.0961, 0.5055], ["O", "2i", 0.3018, 0.4552, 0.1298], ["O", "2i", 0.4465, 0.1427, 0.7101], ["N", "2i", 0.0929, 0.2674, 0.1924], ["N", "2i", 0.3062, 0.1719, 0.6289]], "relaxed_in": "r²SCAN+rVV10", "starting_structure": "a measured one from the Crystallography Open Database"}, "ground_state": {"method": "r²SCAN+rVV10", "program": "dft", "energy_above_hull_meV_per_atom": 377, "band_gap_eV": 2.49, "magnetic_order": "none"}, "notes_on_the_results": {"notes": ["Spin–orbit coupling doesn't change the gap in r²SCAN on this structure, and so is taken not to change HSE06's.", "The remaining notes are on the crystal's structure and ground state.", "Its volume ends 5% smaller than in the measured structure from which it began. The calculation leaves out thermal and zero-point expansion."]}, "run_times": {"this_property": ["HSE06 single point with band energies (58 atoms, 18 k-points, bands at 7 k-points): 25 s on 32 vCPUs (AMD EPYC).", "r²SCAN single point, 2 runs (58 atoms): 8 s (18 k-points) and 13 s (96 k-points) on 16 vCPUs.", "r²SCAN single point with band energies, 2 runs (58 atoms, 18 k-points): 18 s (bands at 30 k-points) and 40 s (bands at 108 k-points) on 16 vCPUs (Intel Xeon).", "r²SCAN+SOC single point with band energies (58 atoms, 18 k-points, with a search for the band edges over many further k-points): 17 s on 16 vCPUs (AMD EPYC).", "Together these used 39 vCPU-minutes.", "Of these, the runs added for a study of the band edges with spin–orbit coupling (methods run: r²SCAN, r²SCAN+SOC) used 26 vCPU-minutes.", "A calculation may also rest on runs that weren't added for it."]}}